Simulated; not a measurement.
{"formula": "Ga3AsTe3", "space_group": "Cm", "property": "plasma frequency and Fermi velocity", "method": {"name": "r²SCAN+rVV10", "program": "The DFT code and BoltzTraP2 26.3.1", "known_error": "In our tests on 28 metals, its plasma frequencies missed the measured ones by 13% in the median and were mostly too high, most of all in the magnets Fe and FeSn, at 1.7 and 2.6 times the measured."}, "caution": "Some of these results are doubtful; see the notes after them.", "structure": {"cell": {"a": 13.666, "b": 4.096, "c": 7.171, "beta": 99.14}, "sites": [["Ga", "2a", 0, 0, 0], ["Ga", "2a", 0.2459, 0, 0.7782], ["Ga", "2a", 0.4976, 0, 0.5314], ["As", "2a", 0.4303, 0, 0.8297], ["Te", "2a", 0.1881, 0, 0.0973], ["Te", "2a", 0.6909, 0, 0.5482], ["Te", "2a", 0.9202, 0, 0.3224]], "relaxed_in": "r²SCAN+rVV10", "starting_structure": "a calculated one from the Materials Project"}, "values": {"plasma_frequency_eV": null, "rms_fermi_velocity_1e5_m_per_s": null, "resistivity_times_mean_free_path_1e-16_ohm_m2": null}, "ground_state": {"method": "r²SCAN+rVV10", "program": "dft", "energy_above_hull_meV_per_atom": 22, "magnetic_order": "none"}, "notes_on_the_results": {"notes": ["BoltzTraP2 interpolated the bands from 791 irreducible k-points. The sums over the Fermi surface are at 300 K, without spin–orbit coupling. The plasma frequency is Drude's, unscreened. All electrons are taken to have one mean free path λ, which isn't calculated. Correlations that make electrons heavier are left out. The figures below failed a check, so they are only a guide, and aren't given as values.", "The plasma frequency is 0.22 eV along b, 0.19 at 2° from c and 0.14 at 2° from the normal to the bc plane, with a root mean square of 0.19. The root-mean-square velocity is 3.14 × 10⁵ m/s. On their own k-mesh, these sums have 0.004 states per eV and atom at the Fermi level.", "The resistivity times λ is 3400 × 10⁻¹⁶ Ω m² along b, 5900 at 4° from the normal to the ab plane and 9700 at 4° from a, with a harmonic mean of 5300. A product of over 999 isn't given as a value, since it is only rough, and the k-mesh's noise can make it far too low.", "With under 0.02 states per eV and atom at the Fermi level the sums are unsure, since the k-meshes may miss or misjudge such small pockets of carriers. The valence and conduction bands overlap by next to nothing, if at all, so the number of carriers depends strongly on the temperature.", "A plasma frequency under 0.2 eV may be mostly the k-mesh's noise.", "The remaining notes are on the crystal's structure and ground state.", "Another structure of this formula, one from the Materials Project in space group Pmn2_1, lies 5 meV per atom below the crystal.", "The ground state's bands, in r²SCAN+rVV10, touch or overlap only slightly, and that functional can close a real gap."]}, "run_times": {"this_property": ["r²SCAN+rVV10 single point with band energies, 5 runs (7 atoms, 240 k-points): from 15 s (bands at 121 k-points) to 35 s (bands at 320 k-points) on 16 vCPUs, summing to 2.0 min.", "BoltzTraP2, band interpolation and Boltzmann transport, 3 runs (7 atoms, 2 bands): from 2 s (121 irreducible k-points) to 4 s (791 irreducible k-points) on 4 vCPUs (Intel Xeon), summing to 9 s.", "Together these used 32 vCPU-minutes."]}}